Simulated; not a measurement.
{"formula": "Be(OH)2", "space_group": "P2_12_12_1", "property": "Seebeck coefficient against doping and temperature", "of": {"carriers": "electrons"}, "method": {"name": "Boltzmann equation at a constant relaxation time, on HSE06's bands with spin–orbit coupling, as our own script fitted them to its levels and r²SCAN's", "program": "The DFT code and BoltzTraP2 26.3.1", "known_error": "In our only tests with gaps over 1 eV in r²SCAN, on three oxides and TiCoSb, whose gaps reach 2.2 eV, it fell short of all 14 measured coefficients, typically by a third."}, "notes": ["BoltzTraP2 interpolated the bands from 118 k-points that symmetry leaves distinct, and misses further points near the edges by about 2 meV.", "Each mass is that of one parabolic band with as many electrons and the same conductivity or Seebeck coefficient.", "The values without an axis are for grains of all orientations side by side.", "While one sign of carrier conducts, the coefficient depends on how the relaxation time changes with energy, and not on its length. The second set of values has scattering in proportion to the density of states, which in doped crystals missed measurements by more, nearly always falling short, and sometimes had the wrong sign.", "The highest power factor is sought among the dopings of 10¹⁷ to 10²¹ per cm³ that give the coefficient the carriers' own sign, and leave the Fermi level within 0.5 eV of the gap.", "Doping only moves the Fermi level in the static crystal's bands, which is crude at 10²¹ per cm³. Phonon drag and polarons are left out, and whether the crystal can be so doped or so heated isn't calculated.", "The remaining notes are on the crystal's structure and ground state.", "The gap in r²SCAN is typically 20 to 30% too narrow, by our tests."], "caution": "Some of these results are doubtful; see the notes after them.", "structure": {"cell": {"a": 4.506, "b": 4.632, "c": 6.964}, "sites": [["Be", "4a", 0.0373, 0.1992, 0.1265], ["O", "4a", 0.1573, 0.9059, 0.2274], ["O", "4a", 0.1811, 0.6099, 0.5513], ["H", "4a", 0.1443, 0.0781, 0.7822], ["H", "4a", 0.2277, 0.4067, 0.5701]], "relaxed_in": "r²SCAN", "starting_structure": "a measured one from the Crystallography Open Database"}, "values": {"net_doping_per_cm3": [1e+18, 1e+19, 1e+20, 1e+21], "seebeck_coefficient_microvolt_per_K": {"300 K": [-413, -221, -73, null], "600 K": [-503, -307, -131, null], "900 K": [-557, -360, -174, null]}, "seebeck_coefficient_with_scattering_by_density_of_states_microvolt_per_K": {"300 K": [-364, -178, -49, null], "600 K": [-455, -261, -95, null], "900 K": [-507, -311, -132, null]}, "seebeck_coefficient_by_axis_microvolt_per_K": {"a": {"300 K": [-413, -221, -73, null], "600 K": [-503, -307, -131, null], "900 K": [-556, -359, -174, null]}, "b": {"300 K": [-413, -221, -73, null], "600 K": [-503, -308, -131, null], "900 K": [-557, -360, -174, null]}, "c": {"300 K": [-413, -221, -73, null], "600 K": [-503, -307, -131, null], "900 K": [-557, -360, -175, null]}}, "conductivity_over_relaxation_time_1e18_per_ohm_m_s": {"300 K": [0.052, 0.52, 5.0, null], "600 K": [0.051, 0.51, 4.9, null], "900 K": [0.05, 0.5, 4.9, null]}, "conductivity_over_relaxation_time_by_axis_1e18_per_ohm_m_s": {"a": {"300 K": [0.051, 0.51, 4.9, null], "600 K": [0.05, 0.5, 4.9, null], "900 K": [0.049, 0.49, 4.8, null]}, "b": {"300 K": [0.052, 0.52, 5.0, null], "600 K": [0.051, 0.51, 4.9, null], "900 K": [0.05, 0.49, 4.9, null]}, "c": {"300 K": [0.053, 0.52, 5.1, null], "600 K": [0.052, 0.51, 5.0, null], "900 K": [0.05, 0.5, 4.9, null]}}, "fermi_level_above_the_conduction_band_bottom_eV": {"300 K": [-0.06, 0.01, 0.14, null], "600 K": [-0.17, -0.05, 0.12, null], "900 K": [-0.31, -0.12, 0.1, null]}, "conductivity_mass_in_electron_masses": {"300 K": [0.54, 0.55, 0.56, null], "600 K": [0.56, 0.56, 0.57, null], "900 K": [0.57, 0.57, 0.58, null]}, "seebeck_mass_in_electron_masses": {"300 K": [0.53, 0.53, 0.54, null], "600 K": [0.54, 0.54, 0.54, null], "900 K": [0.54, 0.54, 0.55, null]}, "highest_power_factor_over_relaxation_time_1e10_W_per_m_K2_s": {"300 K": 3.0, "600 K": 8.5, "900 K": 15}, "doping_at_that_power_factor_per_cm3": {"300 K": 4e+19, "600 K": 1e+20, "900 K": 2e+20}, "seebeck_coefficient_at_that_power_factor_microvolt_per_K": {"300 K": -130, "600 K": -131, "900 K": -132}, "gap_of_these_bands_eV": 7.47}, "ground_state": {"method": "r²SCAN", "program": "dft", "energy_above_hull_meV_per_atom": 0, "magnetic_order": "none"}, "notes_on_the_results": {"notes": ["The bands are r²SCAN's, corrected by a fit to HSE06's own levels at 62 k-points. Near the edges the fit misses a point that is left out of it by about 2 meV, on average.", "The bands have a gap of 7.47 eV, against a gap of 6.21 eV in r²SCAN with spin–orbit coupling.", "Within 0.3 eV of their bottom, the conduction bands have minima at Γ (one valley).", "A null Seebeck coefficient at one doping is where the Fermi level would lie over 0.5 eV beyond the gap, which wasn't calculated."]}, "run_times": {"this_property": ["r²SCAN+SOC single point with band energies, 4 runs (20 atoms, 72 k-points): from 9 s (bands at 14 k-points) to 14 s (bands at 59 k-points) on 16 vCPUs (AMD EPYC), summing to 47 s.", "Gaussian-process model of a hybrid's correction to the bands, 3 runs: 1 to 3 s each on 4 vCPUs (AMD EPYC), summing to 6 s.", "HSE06+SOC single point with band energies, 2 runs (20 atoms, 32 k-points, light settings): 61 s (bands at 20 k-points) and 93 s (bands at 28 k-points) on 16 vCPUs (AMD EPYC).", "BoltzTraP2, band interpolation and Boltzmann transport (20 atoms, 18 bands, 118 irreducible k-points): 9 s on 4 vCPUs (AMD EPYC).", "BoltzTraP2, band interpolation and search for valleys (20 atoms, 18 bands, 118 irreducible k-points): 4 s on 4 vCPUs (AMD EPYC).", "Together these used 55 vCPU-minutes."]}}